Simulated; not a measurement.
{"material": "amorphous Al₀.₇La₀.₃O₁.₅ on 4H-SiC", "family": "amorphous insulators on GaN and silicon carbide", "design": {"channel": "4H-SiC", "host": "Al", "guest": "La", "share": 0.3, "nitrogen": 0}, "what": "one periodic stack of amorphous Al₀.₇La₀.₃O₁.₅ and 4H-SiC(0001), with two interfaces", "formula": "Al28La12C120H24O72Si120", "method": "Quenched from the melt with the learned potential PET-MAD, and partly relaxed in r²SCAN with the channel's inner planes held. The barriers use this stack's line-up, HSE06 edges for the channel, and dielectric-dependent PBE0 edges for the vibrating glass. The channel is two mirrored halves, whose backs are capped with hydrogen and face each other across a gap.", "check_against_measurements": {"summary": "Barriers for holes were compared with 18 photoemission values from three groups, mostly of simple oxides on GaN. A change of insulator within one group's values was 0.63 eV off, against 1.03 eV for predicting no change, but among the metal oxides alone it was hardly better than predicting no change. Barriers for electrons failed the same check (1.6 eV off, no better than no change), and oxynitrides, the interface's own dipole and the other properties are unchecked.", "properties": {"barrier for holes": {"bar": "missed, with an error in a change of 0.63 eV, where 0.5 was allowed and predicting no change gives 1.03", "least_change_taken_as_resolved": "0.65 eV"}}, "failed": {"barrier for electrons": "an error in a change of 1.63 eV, against a bar of 0.50 and 1.60 for predicting no change"}}, "known_limit": "Against 12 measured cases on GaN and SiC, ten of this method's conduction edges were within about 0.8 eV, as often high as low. MgO's was about 3 eV too low, and that of an oxide of Al and Ti 1.5 eV too high. So a change in the barrier for electrons between insulators was no better than predicting none.", "caveats": ["By our own rule, a cell is partly crystallised if its cations' strongest Bragg peak is over half a perfect crystal's. Glassy ones have 0.15 to 0.4 of it, and some lie between.", "The hybrid's gaps of these glasses can miss those of real films by about 2 eV either way. Silica's is 9.9 eV against a measured 8.9 (Afanas'ev and Stesmans, 2000), and MgO's barriers on GaN are 2.3 eV for holes and 0.1 for electrons, against a measured 1.2 and 2.8 (Supardan and colleagues, 2019)."], "against_photoemission": "This very pair wasn't compared. In the check's Al₂O₃ on 4H-SiC, the insulator's conduction edge over the channel's valence edge is 0.82 eV below one group's measured value, and the barrier for holes is 0.71 eV above one group's measured value. This design may miss by another amount.", "quench_ps": 13.8, "partly_crystallised": false, "strongest_bragg_peak_of_the_cations": 0.262, "barriers_ev": {"electrons": 0.618, "holes": 2.73}, "r2scan_gap_at_one_k_point_ev": 2.36, "largest_force_left_ev_angstrom": 0.175, "structure_from_learned_potential": {"lattice_angstrom": [[9.228, 5.328, 0.0], [-9.228, 5.328, 0.0], [0.0, 0.0, 44.727]], "sites_fractional": [["Si", 0.9984, 0.5036, 0.612], ["Si", 0.1676, 0.8336, 0.6145], ["Si", 0.0022, 0.0011, 0.6118], ["Si", 0.1663, 0.3343, 0.6132], ["Si", 0.3321, 0.6708, 0.6111], ["Si", 0.335, 0.1741, 0.6119], ["Si", 0.4972, 0.5063, 0.6118], ["Si", 0.6695, 0.8408, 0.6139], ["Si", 0.5012, 0.0097, 0.6142], ["Si", 0.6615, 0.3355, 0.6107], ["Si", 0.8347, 0.6684, 0.6126], ["Si", 0.8324, 0.1687, 0.6123], ["C", 0.1649, 0.6686, 0.5981], ["C", 0.332, 0.0039, 0.5999], ["C", 0.1676, 0.1706, 0.5981], ["C", 0.3303, 0.5021, 0.5983], ["C", 0.5008, 0.8396, 0.5998], ["C", 0.4983, 0.3393, 0.5976], ["C", 0.6668, 0.6715, 0.5996], ["C", 0.8354, 0.0036, 0.5985], ["C", 0.6673, 0.171, 0.5982], ["C", 0.8315, 0.5, 0.5981], ["C", 0.0018, 0.8344, 0.5989], ["C", 0.0007, 0.3365, 0.5997], ["Si", 0.1661, 0.6671, 0.5562], ["Si", 0.3327, 0.0003, 0.557], ["Si", 0.1668, 0.1674, 0.5561], ["Si", 0.3324, 0.4998, 0.5561], ["Si", 0.5004, 0.835, 0.557], ["Si", 0.4995, 0.3342, 0.5557], ["Si", 0.6668, 0.6678, 0.5568], ["Si", 0.8334, 0.0003, 0.5564], ["Si", 0.6667, 0.167, 0.5562], ["Si", 0.8332, 0.4999, 0.5561], ["Si", 0.0006, 0.8334, 0.5567], ["Si", 0.0003, 0.3338, 0.5566], ["C", 0.1667, 0.5, 0.5425], ["C", 0.3333, 0.8333, 0.5425], ["C", 0.1667, 1.0, 0.5425], ["C", 0.3333, 0.3333, 0.5425], ["C", 0.5, 0.6667, 0.5425], ["C", 0.5, 0.1667, 0.5425], ["C", 0.6667, 0.5, 0.5425], ["C", 0.8333, 0.8333, 0.5425], ["C", 0.6667, 1.0, 0.5425], ["C", 0.8333, 0.3333, 0.5425], ["C", 0.0, 0.6667, 0.5425], ["C", 0.0, 0.1667, 0.5425], ["Si", 0.1667, 0.5, 0.5001], ["Si", 0.3333, 0.8333, 0.5001], ["Si", 0.1667, 1.0, 0.5001], ["Si", 0.3333, 0.3333, 0.5001], ["Si", 0.5, 0.6667, 0.5001], ["Si", 0.5, 0.1667, 0.5001], ["Si", 0.6667, 0.5, 0.5001], ["Si", 0.8333, 0.8333, 0.5001], ["Si", 0.6667, 1.0, 0.5001], ["Si", 0.8333, 0.3333, 0.5001], ["Si", 0.0, 0.6667, 0.5001], ["Si", 0.0, 0.1667, 0.5001], ["C", 0.1667, 0.6667, 0.486], ["C", 0.3333, 0.0, 0.486], ["C", 0.1667, 0.1667, 0.486], ["C", 0.3333, 0.5, 0.486], ["C", 0.5, 0.8333, 0.486], ["C", 0.5, 0.3333, 0.486], ["C", 0.6667, 0.6667, 0.486], ["C", 0.8333, 0.0, 0.486], ["C", 0.6667, 0.1667, 0.486], ["C", 0.8333, 0.5, 0.486], ["C", 0.0, 0.8333, 0.486], ["C", 0.0, 0.3333, 0.486], ["Si", 0.1667, 0.6667, 0.4438], ["Si", 0.3333, 0.0, 0.4438], ["Si", 0.1667, 0.1667, 0.4438], ["Si", 0.3333, 0.5, 0.4438], ["Si", 0.5, 0.8333, 0.4438], ["Si", 0.5, 0.3333, 0.4438], ["Si", 0.6667, 0.6667, 0.4438], ["Si", 0.8333, 0.0, 0.4438], ["Si", 0.6667, 0.1667, 0.4438], ["Si", 0.8333, 0.5, 0.4438], ["Si", 0.0, 0.8333, 0.4438], ["Si", 0.0, 0.3333, 0.4438], ["C", 1.0, 0.5, 0.4299], ["C", 0.1667, 0.8333, 0.4299], ["C", 0.0, 0.0, 0.4299], ["C", 0.1667, 0.3333, 0.4299], ["C", 0.3333, 0.6667, 0.4299], ["C", 0.3333, 0.1667, 0.4299], ["C", 0.5, 0.5, 0.4299], ["C", 0.6667, 0.8333, 0.4299], ["C", 0.5, 1.0, 0.4299], ["C", 0.6667, 0.3333, 0.4299], ["C", 0.8333, 0.6667, 0.4299], ["C", 0.8333, 0.1667, 0.4299], ["Si", 1.0, 0.5, 0.3875], ["Si", 0.1667, 0.8333, 0.3875], ["Si", 0.0, 0.0, 0.3875], ["Si", 0.1667, 0.3333, 0.3875], ["Si", 0.3333, 0.6667, 0.3875], ["Si", 0.3333, 0.1667, 0.3875], ["Si", 0.5, 0.5, 0.3875], ["Si", 0.6667, 0.8333, 0.3875], ["Si", 0.5, 1.0, 0.3875], ["Si", 0.6667, 0.3333, 0.3875], ["Si", 0.8333, 0.6667, 0.3875], ["Si", 0.8333, 0.1667, 0.3875], ["C", 0.1667, 0.6667, 0.3734], ["C", 0.3333, 0.0, 0.3734], ["C", 0.1667, 0.1667, 0.3734], ["C", 0.3333, 0.5, 0.3734], ["C", 0.5, 0.8333, 0.3734], ["C", 0.5, 0.3333, 0.3734], ["C", 0.6667, 0.6667, 0.3734], ["C", 0.8333, 0.0, 0.3734], ["C", 0.6667, 0.1667, 0.3734], ["C", 0.8333, 0.5, 0.3734], ["C", 0.0, 0.8333, 0.3734], ["C", 0.0, 0.3333, 0.3734], ["H", 0.1667, 0.6667, 0.3495], ["H", 0.3333, 0.0, 0.3495], ["H", 0.1667, 0.1667, 0.3495], ["H", 0.3333, 0.5, 0.3495], ["H", 0.5, 0.8333, 0.3495], ["H", 0.5, 0.3333, 0.3495], ["H", 0.6667, 0.6667, 0.3495], ["H", 0.8333, 0.0, 0.3495], ["H", 0.6667, 0.1667, 0.3495], ["H", 0.8333, 0.5, 0.3495], ["H", 0.0, 0.8333, 0.3495], ["H", 0.0, 0.3333, 0.3495], ["Si", 0.001, 0.5013, 0.0003], ["Si", 0.1683, 0.8384, 0.0007], ["Si", 0.9967, 0.9962, 0.9982], ["Si", 0.1702, 0.3342, 0.9961], ["Si", 0.3341, 0.6673, 0.0008], ["Si", 0.339, 0.1696, 0.9991], ["Si", 0.5026, 0.5, 0.9988], ["Si", 0.668, 0.834, 0.0021], ["Si", 0.5041, 0.0016, 0.9986], ["Si", 0.6697, 0.3347, 0.0006], ["Si", 0.8345, 0.6651, 0.0004], ["Si", 0.8365, 0.1699, 0.9995], ["C", 0.1677, 0.6688, 0.0144], ["C", 0.3378, 0.0024, 0.0133], ["C", 0.1658, 0.1653, 0.0115], ["C", 0.3343, 0.4994, 0.0128], ["C", 0.5008, 0.8337, 0.014], ["C", 0.5023, 0.3354, 0.0141], ["C", 0.668, 0.6668, 0.0141], ["C", 0.8354, 0.002, 0.014], ["C", 0.6689, 0.1667, 0.014], ["C", 0.8364, 0.5017, 0.0146], ["C", 0.9997, 0.8344, 0.014], ["C", 0.0039, 0.335, 0.0125], ["Si", 0.1666, 0.6669, 0.0565], ["Si", 0.3347, 0.0008, 0.0559], ["Si", 0.1661, 0.1665, 0.0551], ["Si", 0.3331, 0.4992, 0.0557], ["Si", 0.5, 0.8335, 0.0564], ["Si", 0.5001, 0.3337, 0.0561], ["Si", 0.6665, 0.6662, 0.0564], ["Si", 0.8342, 0.0007, 0.0564], ["Si", 0.6668, 0.1664, 0.0561], ["Si", 0.834, 0.5005, 0.0566], ["Si", 0.9999, 0.8339, 0.0563], ["Si", 0.0009, 0.3335, 0.0556], ["C", 0.1667, 0.5, 0.0702], ["C", 0.3333, 0.8333, 0.0702], ["C", 0.1667, 1.0, 0.0702], ["C", 0.3333, 0.3333, 0.0702], ["C", 0.5, 0.6667, 0.0702], ["C", 0.5, 0.1667, 0.0702], ["C", 0.6667, 0.5, 0.0702], ["C", 0.8333, 0.8333, 0.0702], ["C", 0.6667, 1.0, 0.0702], ["C", 0.8333, 0.3333, 0.0702], ["C", 0.0, 0.6667, 0.0702], ["C", 0.0, 0.1667, 0.0702], ["Si", 0.1667, 0.5, 0.1126], ["Si", 0.3333, 0.8333, 0.1126], ["Si", 0.1667, 1.0, 0.1126], ["Si", 0.3333, 0.3333, 0.1126], ["Si", 0.5, 0.6667, 0.1126], ["Si", 0.5, 0.1667, 0.1126], ["Si", 0.6667, 0.5, 0.1126], ["Si", 0.8333, 0.8333, 0.1126], ["Si", 0.6667, 1.0, 0.1126], ["Si", 0.8333, 0.3333, 0.1126], ["Si", 0.0, 0.6667, 0.1126], ["Si", 0.0, 0.1667, 0.1126], ["C", 0.1667, 0.6667, 0.1267], ["C", 0.3333, 0.0, 0.1267], ["C", 0.1667, 0.1667, 0.1267], ["C", 0.3333, 0.5, 0.1267], ["C", 0.5, 0.8333, 0.1267], ["C", 0.5, 0.3333, 0.1267], ["C", 0.6667, 0.6667, 0.1267], ["C", 0.8333, 0.0, 0.1267], ["C", 0.6667, 0.1667, 0.1267], ["C", 0.8333, 0.5, 0.1267], ["C", 0.0, 0.8333, 0.1267], ["C", 0.0, 0.3333, 0.1267], ["Si", 0.1667, 0.6667, 0.1689], ["Si", 0.3333, 0.0, 0.1689], ["Si", 0.1667, 0.1667, 0.1689], ["Si", 0.3333, 0.5, 0.1689], ["Si", 0.5, 0.8333, 0.1689], ["Si", 0.5, 0.3333, 0.1689], ["Si", 0.6667, 0.6667, 0.1689], ["Si", 0.8333, 0.0, 0.1689], ["Si", 0.6667, 0.1667, 0.1689], ["Si", 0.8333, 0.5, 0.1689], ["Si", 0.0, 0.8333, 0.1689], ["Si", 0.0, 0.3333, 0.1689], ["C", 1.0, 0.5, 0.1828], ["C", 0.1667, 0.8333, 0.1828], ["C", 0.0, 0.0, 0.1828], ["C", 0.1667, 0.3333, 0.1828], ["C", 0.3333, 0.6667, 0.1828], ["C", 0.3333, 0.1667, 0.1828], ["C", 0.5, 0.5, 0.1828], ["C", 0.6667, 0.8333, 0.1828], ["C", 0.5, 1.0, 0.1828], ["C", 0.6667, 0.3333, 0.1828], ["C", 0.8333, 0.6667, 0.1828], ["C", 0.8333, 0.1667, 0.1828], ["Si", 1.0, 0.5, 0.2252], ["Si", 0.1667, 0.8333, 0.2252], ["Si", 0.0, 0.0, 0.2252], ["Si", 0.1667, 0.3333, 0.2252], ["Si", 0.3333, 0.6667, 0.2252], ["Si", 0.3333, 0.1667, 0.2252], ["Si", 0.5, 0.5, 0.2252], ["Si", 0.6667, 0.8333, 0.2252], ["Si", 0.5, 1.0, 0.2252], ["Si", 0.6667, 0.3333, 0.2252], ["Si", 0.8333, 0.6667, 0.2252], ["Si", 0.8333, 0.1667, 0.2252], ["C", 0.1667, 0.6667, 0.2393], ["C", 0.3333, 0.0, 0.2393], ["C", 0.1667, 0.1667, 0.2393], ["C", 0.3333, 0.5, 0.2393], ["C", 0.5, 0.8333, 0.2393], ["C", 0.5, 0.3333, 0.2393], ["C", 0.6667, 0.6667, 0.2393], ["C", 0.8333, 0.0, 0.2393], ["C", 0.6667, 0.1667, 0.2393], ["C", 0.8333, 0.5, 0.2393], ["C", 0.0, 0.8333, 0.2393], ["C", 0.0, 0.3333, 0.2393], ["H", 0.1667, 0.6667, 0.2632], ["H", 0.3333, 0.0, 0.2632], ["H", 0.1667, 0.1667, 0.2632], ["H", 0.3333, 0.5, 0.2632], ["H", 0.5, 0.8333, 0.2632], ["H", 0.5, 0.3333, 0.2632], ["H", 0.6667, 0.6667, 0.2632], ["H", 0.8333, 0.0, 0.2632], ["H", 0.6667, 0.1667, 0.2632], ["H", 0.8333, 0.5, 0.2632], ["H", 0.0, 0.8333, 0.2632], ["H", 0.0, 0.3333, 0.2632], ["O", 0.4354, 0.6547, 0.7875], ["Al", 0.663, 0.8197, 0.8892], ["La", 0.9424, 0.3649, 0.9173], ["O", 0.4813, 0.9527, 0.7747], ["Al", 0.6816, 0.006, 0.9479], ["O", 0.3352, 0.3604, 0.8384], ["O", 0.5085, 0.5057, 0.9623], ["Al", 0.5066, 0.3646, 0.6703], ["O", 0.6822, 0.86, 0.6499], ["O", 0.1421, 0.4011, 0.7852], ["O", 0.9273, 0.3462, 0.7401], ["O", 0.9964, 0.6397, 0.6999], ["Al", 0.3594, 0.7485, 0.8563], ["La", 0.9908, 0.3302, 0.692], ["La", 0.1749, 0.1758, 0.7992], ["O", 0.6403, 0.3622, 0.7829], ["O", 0.6284, 0.4349, 0.8459], ["Al", 0.2908, 0.8723, 0.7784], ["O", 0.7541, 0.7498, 0.7946], ["O", 0.9975, 0.5117, 0.6499], ["O", 0.2788, 0.9968, 0.802], ["O", 0.8336, 0.1616, 0.9623], ["Al", 0.3538, 0.2431, 0.7219], ["La", 0.1976, 0.1191, 0.9266], ["O", 0.7852, 0.3477, 0.6891], ["O", 0.0391, 0.2671, 0.8392], ["O", 0.0141, 0.5168, 0.9631], ["Al", 0.9767, 0.272, 0.7683], ["O", 0.6351, 0.3335, 0.6475], ["O", 0.0067, 0.8436, 0.8922], ["O", 0.6465, 0.0507, 0.6972], ["Al", 0.8121, 0.8077, 0.9464], ["O", 0.2257, 0.8433, 0.7414], ["O", 0.8318, 0.1833, 0.7943], ["O", 0.179, 0.1307, 0.7047], ["La", 0.4982, 0.8597, 0.7282], ["O", 0.1601, 0.6689, 0.9128], ["O", 0.0893, 0.9911, 0.8396], ["O", 0.6981, 0.2498, 0.9123], ["O", 0.9507, 0.8574, 0.7351], ["Al", 0.247, 0.9774, 0.8413], ["O", 0.182, 0.6971, 0.7963], ["O", 0.8688, 0.504, 0.8881], ["O", 0.6549, 0.5991, 0.7449], ["O", 0.4677, 0.7277, 0.8843], ["O", 0.7236, 0.1924, 0.8482], ["Al", 0.1664, 0.156, 0.6653], ["Al", 0.7806, 0.7797, 0.7563], ["O", 0.3205, 0.6703, 0.9636], ["Al", 0.2556, 0.5759, 0.7993], ["O", 0.685, 0.3462, 0.9653], ["Al", 0.1525, 0.6599, 0.6704], ["Al", 0.5733, 0.5733, 0.7104], ["O", 0.1763, 0.8138, 0.6505], ["O", 0.5134, 0.0416, 0.6496], ["O", 0.1671, 0.3205, 0.6513], ["La", 0.6703, 0.4579, 0.9258], ["Al", 0.8878, 0.2773, 0.8291], ["O", 0.6928, 0.975, 0.91], ["Al", 0.6128, 0.1796, 0.6772], ["Al", 0.9341, 0.8426, 0.8565], ["O", 0.2345, 0.8213, 0.8595], ["Al", 0.3627, 0.5584, 0.675], ["O", 0.9414, 0.6355, 0.7655], ["Al", 0.2002, 0.3963, 0.8556], ["Al", 0.9898, 0.6276, 0.8035], ["O", 0.4049, 0.1452, 0.8514], ["Al", 0.7572, 0.0101, 0.6732], ["La", 0.5639, 0.1588, 0.809], ["O", 0.7715, 0.852, 0.8567], ["O", 0.1768, 0.3375, 0.9593], ["La", 0.3675, 0.5335, 0.9259], ["O", 0.5242, 0.9961, 0.9621], ["O", 0.1645, 0.8328, 0.9641], ["O", 0.707, 0.7208, 0.9144], ["O", 0.8431, 0.6559, 0.6479], ["O", 0.4758, 0.4991, 0.6489], ["O", 0.6814, 0.8479, 0.9644], ["Al", 0.0043, 0.0395, 0.7243], ["O", 0.0231, 0.1398, 0.7568], ["O", 0.2112, 0.5605, 0.6945], ["La", 0.665, 0.9027, 0.8059], ["O", 0.3469, 0.1732, 0.963], ["O", 0.829, 0.1664, 0.649], ["O", 0.9738, 0.9702, 0.9603], ["O", 0.9109, 0.4558, 0.8227], ["La", 0.7545, 0.4164, 0.7396], ["Al", 0.8192, 0.5069, 0.8519], ["O", 0.0237, 0.0113, 0.6478], ["O", 0.2596, 0.5728, 0.8397], ["O", 0.8276, 0.6685, 0.9635], ["O", 0.491, 0.2254, 0.6999], ["O", 0.2939, 0.9898, 0.907], ["O", 0.4916, 0.9019, 0.8374], ["O", 0.3393, 0.2019, 0.6494], ["O", 0.3182, 0.6576, 0.6477], ["O", 0.92, 0.688, 0.8345], ["O", 0.3529, 0.2634, 0.7601], ["Al", 0.1548, 0.8154, 0.8961], ["O", 0.4321, 0.3486, 0.8995], ["La", 0.5521, 0.5142, 0.7965], ["Al", 0.1682, 0.6825, 0.9511], ["Al", 0.4523, 0.3268, 0.8618], ["O", 0.173, 0.3876, 0.8939], ["O", 0.6732, 0.511, 0.6911], ["O", 0.4005, 0.4087, 0.7007], ["La", 0.5366, 0.0637, 0.8899], ["Al", 0.04, 0.7474, 0.7339], ["Al", 0.8375, 0.5304, 0.6735], ["O", 0.704, 0.8889, 0.75], ["O", 0.5112, 0.685, 0.698], ["O", 0.909, 0.068, 0.6966]]}, "structure_after_r2scan": {"lattice_angstrom": [[9.228, 5.328, 0.0], [-9.228, 5.328, 0.0], [0.0, 0.0, 44.727]], "sites_fractional": [["Si", 0.9966, 0.499, 0.6119], ["Si", 0.1662, 0.829, 0.6149], ["Si", 0.0007, 0.9973, 0.6119], ["Si", 0.1659, 0.3308, 0.6134], ["Si", 0.3307, 0.6664, 0.6113], ["Si", 0.3335, 0.1689, 0.6119], ["Si", 0.4963, 0.5017, 0.6121], ["Si", 0.6681, 0.8361, 0.614], ["Si", 0.5, 0.0048, 0.6142], ["Si", 0.6605, 0.3312, 0.6108], ["Si", 0.8331, 0.6646, 0.6131], ["Si", 0.8315, 0.1647, 0.6124], ["C", 0.1639, 0.6647, 0.5982], ["C", 0.3309, 0.9997, 0.6], ["C", 0.1667, 0.1672, 0.5983], ["C", 0.33, 0.4987, 0.5985], ["C", 0.4994, 0.8354, 0.5999], ["C", 0.4972, 0.3352, 0.5978], ["C", 0.6657, 0.6675, 0.5998], ["C", 0.8341, 0.9998, 0.5986], ["C", 0.6666, 0.1673, 0.5983], ["C", 0.8301, 0.4967, 0.5982], ["C", 0.0004, 0.8308, 0.5992], ["C", 1.0, 0.3327, 0.5999], ["Si", 0.1659, 0.6666, 0.5563], ["Si", 0.3323, 0.9994, 0.5571], ["Si", 0.1668, 0.167, 0.5562], ["Si", 0.3324, 0.4992, 0.5563], ["Si", 0.5002, 0.8342, 0.5571], ["Si", 0.4993, 0.3337, 0.5559], ["Si", 0.6666, 0.6671, 0.557], ["Si", 0.8332, 0.9996, 0.5565], ["Si", 0.6667, 0.1665, 0.5563], ["Si", 0.8329, 0.4993, 0.5562], ["Si", 0.0004, 0.8327, 0.5569], ["Si", 0.0003, 0.3332, 0.5567], ["C", 0.1667, 0.5, 0.5425], ["C", 0.3333, 0.8333, 0.5425], ["C", 0.1667, 1.0, 0.5425], ["C", 0.3333, 0.3333, 0.5425], ["C", 0.5, 0.6667, 0.5425], ["C", 0.5, 0.1667, 0.5425], ["C", 0.6667, 0.5, 0.5425], ["C", 0.8333, 0.8333, 0.5425], ["C", 0.6667, 1.0, 0.5425], ["C", 0.8333, 0.3333, 0.5425], ["C", 0.0, 0.6667, 0.5425], ["C", 0.0, 0.1667, 0.5425], ["Si", 0.1667, 0.5, 0.5001], ["Si", 0.3333, 0.8333, 0.5001], ["Si", 0.1667, 1.0, 0.5001], ["Si", 0.3333, 0.3333, 0.5001], ["Si", 0.5, 0.6667, 0.5001], ["Si", 0.5, 0.1667, 0.5001], ["Si", 0.6667, 0.5, 0.5001], ["Si", 0.8333, 0.8333, 0.5001], ["Si", 0.6667, 1.0, 0.5001], ["Si", 0.8333, 0.3333, 0.5001], ["Si", 0.0, 0.6667, 0.5001], ["Si", 0.0, 0.1667, 0.5001], ["C", 0.1667, 0.6667, 0.486], ["C", 0.3333, 0.0, 0.486], ["C", 0.1667, 0.1667, 0.486], ["C", 0.3333, 0.5, 0.486], ["C", 0.5, 0.8333, 0.486], ["C", 0.5, 0.3333, 0.486], ["C", 0.6667, 0.6667, 0.486], ["C", 0.8333, 0.0, 0.486], ["C", 0.6667, 0.1667, 0.486], ["C", 0.8333, 0.5, 0.486], ["C", 0.0, 0.8333, 0.486], ["C", 0.0, 0.3333, 0.486], ["Si", 0.1667, 0.6667, 0.4438], ["Si", 0.3333, 0.0, 0.4438], ["Si", 0.1667, 0.1667, 0.4438], ["Si", 0.3333, 0.5, 0.4438], ["Si", 0.5, 0.8333, 0.4438], ["Si", 0.5, 0.3333, 0.4438], ["Si", 0.6667, 0.6667, 0.4438], ["Si", 0.8333, 0.0, 0.4438], ["Si", 0.6667, 0.1667, 0.4438], ["Si", 0.8333, 0.5, 0.4438], ["Si", 0.0, 0.8333, 0.4438], ["Si", 0.0, 0.3333, 0.4438], ["C", 1.0, 0.5, 0.4299], ["C", 0.1667, 0.8333, 0.4299], ["C", 0.0, 0.0, 0.4299], ["C", 0.1667, 0.3333, 0.4299], ["C", 0.3333, 0.6667, 0.4299], ["C", 0.3333, 0.1667, 0.4299], ["C", 0.5, 0.5, 0.4299], ["C", 0.6667, 0.8333, 0.4299], ["C", 0.5, 1.0, 0.4299], ["C", 0.6667, 0.3333, 0.4299], ["C", 0.8333, 0.6667, 0.4299], ["C", 0.8333, 0.1667, 0.4299], ["Si", 1.0, 0.5, 0.3875], ["Si", 0.1667, 0.8333, 0.3875], ["Si", 0.0, 0.0, 0.3875], ["Si", 0.1667, 0.3333, 0.3875], ["Si", 0.3333, 0.6667, 0.3875], ["Si", 0.3333, 0.1667, 0.3875], ["Si", 0.5, 0.5, 0.3875], ["Si", 0.6667, 0.8333, 0.3875], ["Si", 0.5, 1.0, 0.3875], ["Si", 0.6667, 0.3333, 0.3875], ["Si", 0.8333, 0.6667, 0.3875], ["Si", 0.8333, 0.1667, 0.3875], ["C", 0.1667, 0.6667, 0.3734], ["C", 0.3333, 0.0, 0.3734], ["C", 0.1667, 0.1667, 0.3734], ["C", 0.3333, 0.5, 0.3734], ["C", 0.5, 0.8333, 0.3734], ["C", 0.5, 0.3333, 0.3734], ["C", 0.6667, 0.6667, 0.3734], ["C", 0.8333, 0.0, 0.3734], ["C", 0.6667, 0.1667, 0.3734], ["C", 0.8333, 0.5, 0.3734], ["C", 0.0, 0.8333, 0.3734], ["C", 0.0, 0.3333, 0.3734], ["H", 0.1667, 0.6667, 0.3495], ["H", 0.3333, 0.0, 0.3495], ["H", 0.1667, 0.1667, 0.3495], ["H", 0.3333, 0.5, 0.3495], ["H", 0.5, 0.8333, 0.3495], ["H", 0.5, 0.3333, 0.3495], ["H", 0.6667, 0.6667, 0.3495], ["H", 0.8333, 0.0, 0.3495], ["H", 0.6667, 0.1667, 0.3495], ["H", 0.8333, 0.5, 0.3495], ["H", 0.0, 0.8333, 0.3495], ["H", 0.0, 0.3333, 0.3495], ["Si", 0.9994, 0.5001, 0.0012], ["Si", 0.1672, 0.8367, 0.0007], ["Si", 0.9946, 0.9941, 0.9983], ["Si", 0.167, 0.3333, 0.997], ["Si", 0.334, 0.6663, 0.0011], ["Si", 0.3367, 0.1678, 0.9995], ["Si", 0.5017, 0.4988, 0.9993], ["Si", 0.6662, 0.8352, 0.0014], ["Si", 0.5029, 0.9997, 0.9989], ["Si", 0.6695, 0.3328, 0.0007], ["Si", 0.8324, 0.6641, 0.0007], ["Si", 0.8358, 0.1667, 0.0003], ["C", 0.1673, 0.668, 0.0145], ["C", 0.3362, 0.001, 0.0134], ["C", 0.1643, 0.1642, 0.0117], ["C", 0.3335, 0.4984, 0.0131], ["C", 0.4993, 0.8324, 0.0143], ["C", 0.5017, 0.3336, 0.014], ["C", 0.6665, 0.667, 0.014], ["C", 0.8346, 0.0002, 0.0144], ["C", 0.6683, 0.1655, 0.0142], ["C", 0.8346, 0.5006, 0.0148], ["C", 0.9991, 0.8327, 0.0139], ["C", 0.002, 0.3338, 0.0133], ["Si", 0.1667, 0.667, 0.0565], ["Si", 0.3344, 0.0004, 0.0559], ["Si", 0.1655, 0.166, 0.0552], ["Si", 0.3332, 0.4992, 0.0557], ["Si", 0.4999, 0.8332, 0.0564], ["Si", 0.5001, 0.3333, 0.0561], ["Si", 0.6663, 0.6665, 0.0562], ["Si", 0.834, 0.0002, 0.0564], ["Si", 0.6666, 0.1661, 0.0561], ["Si", 0.8336, 0.5003, 0.0566], ["Si", 0.9997, 0.8335, 0.0562], ["Si", 0.0005, 0.3332, 0.0559], ["C", 0.1667, 0.5, 0.0702], ["C", 0.3333, 0.8333, 0.0702], ["C", 0.1667, 1.0, 0.0702], ["C", 0.3333, 0.3333, 0.0702], ["C", 0.5, 0.6667, 0.0702], ["C", 0.5, 0.1667, 0.0702], ["C", 0.6667, 0.5, 0.0702], ["C", 0.8333, 0.8333, 0.0702], ["C", 0.6667, 1.0, 0.0702], ["C", 0.8333, 0.3333, 0.0702], ["C", 0.0, 0.6667, 0.0702], ["C", 0.0, 0.1667, 0.0702], ["Si", 0.1667, 0.5, 0.1126], ["Si", 0.3333, 0.8333, 0.1126], ["Si", 0.1667, 1.0, 0.1126], ["Si", 0.3333, 0.3333, 0.1126], ["Si", 0.5, 0.6667, 0.1126], ["Si", 0.5, 0.1667, 0.1126], ["Si", 0.6667, 0.5, 0.1126], ["Si", 0.8333, 0.8333, 0.1126], ["Si", 0.6667, 1.0, 0.1126], ["Si", 0.8333, 0.3333, 0.1126], ["Si", 0.0, 0.6667, 0.1126], ["Si", 0.0, 0.1667, 0.1126], ["C", 0.1667, 0.6667, 0.1267], ["C", 0.3333, 0.0, 0.1267], ["C", 0.1667, 0.1667, 0.1267], ["C", 0.3333, 0.5, 0.1267], ["C", 0.5, 0.8333, 0.1267], ["C", 0.5, 0.3333, 0.1267], ["C", 0.6667, 0.6667, 0.1267], ["C", 0.8333, 0.0, 0.1267], ["C", 0.6667, 0.1667, 0.1267], ["C", 0.8333, 0.5, 0.1267], ["C", 0.0, 0.8333, 0.1267], ["C", 0.0, 0.3333, 0.1267], ["Si", 0.1667, 0.6667, 0.1689], ["Si", 0.3333, 0.0, 0.1689], ["Si", 0.1667, 0.1667, 0.1689], ["Si", 0.3333, 0.5, 0.1689], ["Si", 0.5, 0.8333, 0.1689], ["Si", 0.5, 0.3333, 0.1689], ["Si", 0.6667, 0.6667, 0.1689], ["Si", 0.8333, 0.0, 0.1689], ["Si", 0.6667, 0.1667, 0.1689], ["Si", 0.8333, 0.5, 0.1689], ["Si", 0.0, 0.8333, 0.1689], ["Si", 0.0, 0.3333, 0.1689], ["C", 1.0, 0.5, 0.1828], ["C", 0.1667, 0.8333, 0.1828], ["C", 0.0, 0.0, 0.1828], ["C", 0.1667, 0.3333, 0.1828], ["C", 0.3333, 0.6667, 0.1828], ["C", 0.3333, 0.1667, 0.1828], ["C", 0.5, 0.5, 0.1828], ["C", 0.6667, 0.8333, 0.1828], ["C", 0.5, 1.0, 0.1828], ["C", 0.6667, 0.3333, 0.1828], ["C", 0.8333, 0.6667, 0.1828], ["C", 0.8333, 0.1667, 0.1828], ["Si", 1.0, 0.5, 0.2252], ["Si", 0.1667, 0.8333, 0.2252], ["Si", 0.0, 0.0, 0.2252], ["Si", 0.1667, 0.3333, 0.2252], ["Si", 0.3333, 0.6667, 0.2252], ["Si", 0.3333, 0.1667, 0.2252], ["Si", 0.5, 0.5, 0.2252], ["Si", 0.6667, 0.8333, 0.2252], ["Si", 0.5, 1.0, 0.2252], ["Si", 0.6667, 0.3333, 0.2252], ["Si", 0.8333, 0.6667, 0.2252], ["Si", 0.8333, 0.1667, 0.2252], ["C", 0.1667, 0.6667, 0.2393], ["C", 0.3333, 0.0, 0.2393], ["C", 0.1667, 0.1667, 0.2393], ["C", 0.3333, 0.5, 0.2393], ["C", 0.5, 0.8333, 0.2393], ["C", 0.5, 0.3333, 0.2393], ["C", 0.6667, 0.6667, 0.2393], ["C", 0.8333, 0.0, 0.2393], ["C", 0.6667, 0.1667, 0.2393], ["C", 0.8333, 0.5, 0.2393], ["C", 0.0, 0.8333, 0.2393], ["C", 0.0, 0.3333, 0.2393], ["H", 0.1667, 0.6667, 0.2632], ["H", 0.3333, 0.0, 0.2632], ["H", 0.1667, 0.1667, 0.2632], ["H", 0.3333, 0.5, 0.2632], ["H", 0.5, 0.8333, 0.2632], ["H", 0.5, 0.3333, 0.2632], ["H", 0.6667, 0.6667, 0.2632], ["H", 0.8333, 0.0, 0.2632], ["H", 0.6667, 0.1667, 0.2632], ["H", 0.8333, 0.5, 0.2632], ["H", 0.0, 0.8333, 0.2632], ["H", 0.0, 0.3333, 0.2632], ["O", 0.4252, 0.6201, 0.7929], ["Al", 0.6494, 0.7916, 0.889], ["La", 0.9451, 0.3483, 0.922], ["O", 0.4685, 0.9183, 0.7742], ["Al", 0.68, 0.0311, 0.9439], ["O", 0.3178, 0.3323, 0.8396], ["O", 0.5048, 0.4998, 0.9627], ["Al", 0.5014, 0.3512, 0.6702], ["O", 0.6793, 0.8518, 0.6502], ["O", 0.1274, 0.3677, 0.7867], ["O", 0.9154, 0.3208, 0.741], ["O", 0.9886, 0.6231, 0.6999], ["Al", 0.3461, 0.7191, 0.8561], ["La", 0.9866, 0.3207, 0.6926], ["La", 0.1684, 0.1516, 0.7993], ["O", 0.6283, 0.3339, 0.7818], ["O", 0.6134, 0.406, 0.8453], ["Al", 0.2787, 0.8389, 0.7782], ["O", 0.7524, 0.733, 0.7939], ["O", 0.9926, 0.5034, 0.6498], ["O", 0.2686, 0.9649, 0.8015], ["O", 0.8395, 0.1595, 0.9634], ["Al", 0.3488, 0.2217, 0.722], ["La", 0.1935, 0.09, 0.9268], ["O", 0.782, 0.3371, 0.6891], ["O", 0.0189, 0.2352, 0.8416], ["O", 0.0121, 0.5151, 0.9641], ["Al", 0.9621, 0.2416, 0.7688], ["O", 0.6335, 0.3256, 0.6477], ["O", 0.9949, 0.8122, 0.8906], ["O", 0.6494, 0.0438, 0.6971], ["Al", 0.7997, 0.8031, 0.947], ["O", 0.2164, 0.8193, 0.7413], ["O", 0.817, 0.1508, 0.7949], ["O", 0.1739, 0.1127, 0.7048], ["La", 0.4899, 0.8474, 0.7256], ["O", 0.1518, 0.6472, 0.9133], ["O", 0.0728, 0.9585, 0.8379], ["O", 0.6985, 0.1844, 0.9188], ["O", 0.9416, 0.8363, 0.7346], ["Al", 0.2322, 0.9478, 0.8406], ["O", 0.171, 0.6648, 0.7962], ["O", 0.838, 0.456, 0.8891], ["O", 0.6438, 0.5761, 0.7452], ["O", 0.4542, 0.6998, 0.8841], ["O", 0.7052, 0.1739, 0.8476], ["Al", 0.1645, 0.1482, 0.6656], ["Al", 0.7708, 0.7582, 0.7553], ["O", 0.3187, 0.6654, 0.9639], ["Al", 0.2407, 0.5412, 0.8012], ["O", 0.6871, 0.343, 0.965], ["Al", 0.1469, 0.6494, 0.6701], ["Al", 0.5623, 0.5539, 0.7107], ["O", 0.1735, 0.8063, 0.651], ["O", 0.5116, 0.0326, 0.6497], ["O", 0.1705, 0.3185, 0.6522], ["La", 0.6655, 0.4535, 0.9268], ["Al", 0.8724, 0.2477, 0.8294], ["O", 0.6807, 0.9455, 0.909], ["Al", 0.6123, 0.1694, 0.6767], ["Al", 0.9181, 0.8102, 0.8553], ["O", 0.2211, 0.7915, 0.8584], ["Al", 0.3518, 0.5411, 0.6739], ["O", 0.9336, 0.6147, 0.7657], ["Al", 0.1814, 0.3646, 0.8574], ["Al", 0.9788, 0.5987, 0.8036], ["O", 0.3885, 0.1186, 0.85], ["Al", 0.7596, 0.0027, 0.673], ["La", 0.5463, 0.1299, 0.8074], ["O", 0.7536, 0.816, 0.8561], ["O", 0.1681, 0.3391, 0.9602], ["La", 0.3556, 0.5159, 0.9275], ["O", 0.5208, 0.9943, 0.9629], ["O", 0.1641, 0.8296, 0.9639], ["O", 0.6972, 0.7008, 0.9154], ["O", 0.8379, 0.6485, 0.6485], ["O", 0.4722, 0.4885, 0.6493], ["O", 0.679, 0.8524, 0.9642], ["Al", 0.999, 0.02, 0.724], ["O", 0.0104, 0.1105, 0.7575], ["O", 0.2042, 0.5483, 0.6944], ["La", 0.6503, 0.8731, 0.8053], ["O", 0.3409, 0.1699, 0.9633], ["O", 0.8282, 0.1598, 0.6493], ["O", 0.9706, 0.9642, 0.9604], ["O", 0.8992, 0.4264, 0.8226], ["La", 0.7466, 0.3983, 0.739], ["Al", 0.8028, 0.4696, 0.852], ["O", 0.0209, 0.0078, 0.6479], ["O", 0.2368, 0.5404, 0.8416], ["O", 0.8218, 0.6658, 0.9638], ["O", 0.4889, 0.2096, 0.7002], ["O", 0.2858, 0.9621, 0.9051], ["O", 0.4813, 0.8752, 0.838], ["O", 0.3366, 0.1931, 0.6496], ["O", 0.3135, 0.6488, 0.6479], ["O", 0.903, 0.6524, 0.8347], ["O", 0.342, 0.234, 0.7605], ["Al", 0.1442, 0.7878, 0.8947], ["O", 0.4292, 0.3244, 0.8998], ["La", 0.5539, 0.4956, 0.798], ["Al", 0.1671, 0.6777, 0.9515], ["Al", 0.4381, 0.2995, 0.8617], ["O", 0.159, 0.3567, 0.8959], ["O", 0.6664, 0.4968, 0.6914], ["O", 0.3932, 0.387, 0.701], ["La", 0.5331, 0.04, 0.8871], ["Al", 0.0312, 0.7265, 0.7339], ["Al", 0.8315, 0.5196, 0.6732], ["O", 0.6872, 0.8604, 0.7488], ["O", 0.4973, 0.6628, 0.6983], ["O", 0.9088, 0.0588, 0.6969]]}, "definitions": "The barrier for holes is the channel's valence edge less the insulator's, and that for electrons is the insulator's conduction edge less the channel's. By our own rule, the glass's valence edge passes over one filled level for every 20 anions, which in oxides usually puts it 0.2 to 0.7 eV under the highest, and with nitrogen can put it further. Its conduction edge passes over up to as many empty levels that are spread over fewer than ten atoms.", "run_times": ["r²SCAN and HSE06 on the channel's crystal (8 atoms): 8 s on 16 vCPUs (Intel Xeon).", "melt, quench and vibrations of the glass with PET-MAD, 6 runs (110 atoms): 1,191 to 2,491 s each on 4 vCPUs (AMD EPYC, Intel Xeon).", "r²SCAN relaxation of the glass in the DFT code, 6 runs (110 atoms): 117 to 290 s each on 16 vCPUs (AMD EPYC).", "levels of the glass in the DFT code, once with HSE06 and twice with dielectric-dependent PBE0, 6 runs (110 atoms): 220 to 383 s each on 16 vCPUs (AMD EPYC, Intel Xeon).", "melt and quench of the insulator on the channel with PET-MAD, 10 runs (280 atoms): 1,206 to 1,524 s each on 16 vCPUs (AMD EPYC, Intel Xeon).", "r²SCAN relaxation of the stack in the DFT code, 10 runs (376 atoms): 154 to 512 s each on 16 vCPUs (AMD EPYC, Intel Xeon)."]}